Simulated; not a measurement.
{"material": "amorphous Ta₀.₈Zr₀.₂O₂.₄ on SiGe₃", "family": "amorphous insulators on silicon, germanium and other cubic channels", "design": {"channel": "SiGe3", "host": "Ta", "guest": "Zr", "share": 0.2, "nitrogen": 0}, "what": "one periodic stack of amorphous Ta₀.₈Zr₀.₂O₂.₄ and SiGe₃(001), with two interfaces", "formula": "Ta28Zr7Ge64O100Si24", "method": "A stack is periodic, with two abrupt interfaces on SiGe₃(001), and has no native oxide, interlayer, hydrogen or fixed charge. The insulator has just enough extra anions to take the electrons of the faces' cut bonds. The channel is an unstrained, ordered cell of eight atoms, and not a random alloy. The insulator was melted and quenched between the faces by the learned potential PET-MAD, with every mass set to 25 u, under restraints that keep the channel whole, its back bonds free of anions, the anions apart and the film unpolarised. Then r²SCAN relaxed it for up to about eight steps at one k-point, with the channel's inner planes held, and lined up the two sides by the potentials at their atoms. The insulator's edges are medians over 6 cells of the glass alone, which PET-MAD quenched and r²SCAN relaxed. They are from PBE0 with 1/ε∞ of exact exchange, in one snapshot of PET-MAD's zero-point and 300 K vibrations. The channel's edges are HSE06's at r²SCAN's lattice, with the valence edge raised as spin–orbit coupling raises r²SCAN's. The code is our DFT code, but for the channel's lattice and spin–orbit shift and the glass's ε∞, which are VASP's.", "check_against_measurements": {"summary": "This method failed its check, against internal photoemission from one group on 12 channels and photoemission from seven groups on silicon. Between channels, a change in the insulator's conduction edge over the channel's valence edge was 0.68 eV off (root mean square), where 0.5 was allowed and predicting no change gives 0.70. A change of insulator was 0.69 eV off for electrons, against 0.64, and 0.87 for holes, against 0.92. Without silica, both were about twice as far off as predicting no change. Against internal photoemission, the conduction edges of insulators other than silica lay 0.5 eV too low on silicon, on average, and 0.5 eV too high on germanium. Barriers for holes were 0.7 eV too high on average, and Al₂O₃'s and HfO₂'s on silicon 0.9 to 2.3 eV too high. Nine of the alloy channels weren't compared, SiGe among them. The channel's gap, which the barrier for electrons subtracts, is unchecked, as are the density, the permittivity and the bonds.", "properties": {}}, "caveats": ["The potential feels no long-range field, and it sets where the ions near the interface end up, and so the interface's dipole. Melting eight pairs again in r²SCAN moved their mean barriers by up to 0.7 eV, and the standard errors leave that out.", "A stack has a gap if r²SCAN gives it over 0.3 eV at its one k-point. The others are averaged in, and the mean is unsound if they are the majority.", "By our own rule, a cell is partly crystallised if its cations' strongest Bragg peak is over half a perfect crystal's. Glassy ones have 0.15 to 0.4 of it, and some lie between.", "The hybrid's gaps of these glasses can miss those of real films by about 2 eV either way. Silica's is 9.9 eV against a measured 8.9 (Afanas'ev and Stesmans, 2000)."], "this_stack": {"electron_barrier_ev": 1.603, "hole_barrier_ev": 3.143, "r2scan_gap_at_one_k_point_ev": 1.243}, "mean_of_all_stacks": {"electron_barrier_ev": 1.253, "hole_barrier_ev": 3.492, "percent_with_a_gap": 80.0}, "partly_crystallised": false, "strongest_bragg_peak_of_the_cations": 0.256, "mean_atom_of_the_channel_faces": {"bonds_to_insulator_anions": 2.0, "bonds_to_insulator_cations": 0.0, "bonds_along_the_face": 0.0, "share_with_under_four_bonds": 0.0}, "largest_force_left_ev_angstrom": 0.134, "quench_ps": 14.1, "structure_from_learned_potential": {"lattice_angstrom": [[11.229, 0.0, 0.0], [0.0, 11.229, 0.0], [0.0, 0.0, 33.039]], "sites_fractional": [["Ge", 0.0412, 0.026, 0.4294], ["Ge", 0.2446, 0.2428, 0.4194], ["Ge", 0.0312, 0.5182, 0.4301], ["Ge", 0.2352, 0.7296, 0.419], ["Ge", 0.5136, 0.9946, 0.4152], ["Ge", 0.741, 0.215, 0.4253], ["Ge", 0.5252, 0.5259, 0.4286], ["Ge", 0.7258, 0.7521, 0.4214], ["Ge", 0.3707, 0.1188, 0.379], ["Ge", 0.3771, 0.6122, 0.381], ["Ge", 0.8861, 0.1154, 0.3826], ["Ge", 0.876, 0.623, 0.3881], ["Si", 0.1271, 0.3821, 0.3815], ["Si", 0.1265, 0.8777, 0.3824], ["Si", 0.6335, 0.3766, 0.3877], ["Si", 0.6263, 0.8688, 0.372], ["Si", 0.2466, 0.9951, 0.3391], ["Si", 0.2494, 0.4966, 0.3392], ["Si", 0.7547, 0.0004, 0.3387], ["Si", 0.7529, 0.4985, 0.3435], ["Ge", 0.0017, 0.2533, 0.3411], ["Ge", 0.9965, 0.7512, 0.3425], ["Ge", 0.5048, 0.2545, 0.3425], ["Ge", 0.4936, 0.7439, 0.3377], ["Ge", 0.1264, 0.1236, 0.2974], ["Ge", 0.3736, 0.3764, 0.2974], ["Ge", 0.1264, 0.6236, 0.2974], ["Ge", 0.3736, 0.8764, 0.2974], ["Ge", 0.6264, 0.1236, 0.2974], ["Ge", 0.8736, 0.3764, 0.2974], ["Ge", 0.6264, 0.6236, 0.2974], ["Ge", 0.8736, 0.8764, 0.2974], ["Ge", 0.0014, 0.9986, 0.254], ["Ge", 0.2486, 0.2514, 0.254], ["Ge", 0.0014, 0.4986, 0.254], ["Ge", 0.2486, 0.7514, 0.254], ["Ge", 0.5014, 0.9986, 0.254], ["Ge", 0.7486, 0.2514, 0.254], ["Ge", 0.5014, 0.4986, 0.254], ["Ge", 0.7486, 0.7514, 0.254], ["Ge", 0.3736, 0.1236, 0.2115], ["Ge", 0.3736, 0.6236, 0.2115], ["Ge", 0.8736, 0.1236, 0.2115], ["Ge", 0.8736, 0.6236, 0.2115], ["Si", 0.1264, 0.3764, 0.2115], ["Si", 0.1264, 0.8764, 0.2115], ["Si", 0.6264, 0.3764, 0.2115], ["Si", 0.6264, 0.8764, 0.2115], ["Si", 0.2486, 0.9986, 0.1699], ["Si", 0.2486, 0.4986, 0.1699], ["Si", 0.7486, 0.9986, 0.1699], ["Si", 0.7486, 0.4986, 0.1699], ["Ge", 0.0014, 0.2514, 0.1699], ["Ge", 0.0014, 0.7514, 0.1699], ["Ge", 0.5014, 0.2514, 0.1699], ["Ge", 0.5014, 0.7514, 0.1699], ["Ge", 0.1264, 0.1236, 0.1275], ["Ge", 0.3736, 0.3764, 0.1275], ["Ge", 0.1264, 0.6236, 0.1275], ["Ge", 0.3736, 0.8764, 0.1275], ["Ge", 0.6264, 0.1236, 0.1275], ["Ge", 0.8736, 0.3764, 0.1275], ["Ge", 0.6264, 0.6236, 0.1275], ["Ge", 0.8736, 0.8764, 0.1275], ["Ge", 0.9973, 0.0039, 0.0828], ["Ge", 0.2453, 0.2567, 0.0822], ["Ge", 0.0004, 0.5008, 0.0842], ["Ge", 0.2447, 0.7542, 0.0857], ["Ge", 0.4992, 0.0033, 0.0843], ["Ge", 0.7462, 0.2559, 0.0841], ["Ge", 0.497, 0.5048, 0.0822], ["Ge", 0.7438, 0.7568, 0.0824], ["Ge", 0.3718, 0.1277, 0.0419], ["Ge", 0.3629, 0.6312, 0.0415], ["Ge", 0.869, 0.1309, 0.0404], ["Ge", 0.8752, 0.6294, 0.0432], ["Si", 0.1272, 0.3884, 0.0394], ["Si", 0.1281, 0.8809, 0.0436], ["Si", 0.6281, 0.3851, 0.0413], ["Si", 0.6216, 0.8866, 0.04], ["Si", 0.2603, 0.9899, 0.0026], ["Si", 0.2236, 0.5346, 0.9971], ["Si", 0.7221, 0.0319, 0.9999], ["Si", 0.7705, 0.4919, 0.0026], ["Ge", 0.9832, 0.2781, 0.9985], ["Ge", 0.017, 0.7422, 0.0017], ["Ge", 0.5153, 0.2428, 0.0006], ["Ge", 0.4653, 0.7833, 0.0015], ["O", 0.7034, 0.4223, 0.718], ["O", 0.3368, 0.3076, 0.4557], ["O", 0.4709, 0.2919, 0.8736], ["O", 0.356, 0.8933, 0.984], ["O", 0.4703, 0.3806, 0.7046], ["O", 0.0132, 0.9838, 0.4799], ["Ta", 0.6122, 0.0453, 0.6687], ["O", 0.3643, 0.9373, 0.5361], ["O", 0.982, 0.5615, 0.914], ["O", 0.095, 0.8141, 0.7718], ["O", 0.7372, 0.5278, 0.8866], ["O", 0.2905, 0.4746, 0.959], ["O", 0.8498, 0.395, 0.5501], ["O", 0.3616, 0.688, 0.5265], ["O", 0.8529, 0.4384, 0.6306], ["O", 0.6931, 0.7166, 0.7836], ["O", 0.3285, 0.8309, 0.6941], ["O", 0.8126, 0.4379, 0.798], ["O", 0.8278, 0.988, 0.5306], ["Zr", 0.6856, 0.3097, 0.8008], ["O", 0.9596, 0.0369, 0.6926], ["Ta", 0.0154, 0.3916, 0.64], ["O", 0.765, 0.9513, 0.8725], ["O", 0.7141, 0.9356, 0.6929], ["O", 0.7666, 0.8653, 0.4554], ["O", 0.9493, 0.8076, 0.9599], ["O", 0.5012, 0.5079, 0.9146], ["O", 0.4328, 0.8451, 0.8914], ["O", 0.8746, 0.3993, 0.9843], ["O", 0.4699, 0.4926, 0.4769], ["Ta", 0.1276, 0.1351, 0.9217], ["O", 0.1338, 0.4533, 0.6738], ["Ta", 0.5314, 0.1567, 0.5695], ["O", 0.3399, 0.7977, 0.7748], ["Zr", 0.7184, 0.5931, 0.8263], ["Ta", 0.2814, 0.8792, 0.8748], ["O", 0.9445, 0.7979, 0.8793], ["Ta", 0.2755, 0.9695, 0.5859], ["O", 0.6199, 0.4688, 0.6378], ["O", 0.2151, 0.6179, 0.719], ["Ta", 0.421, 0.7726, 0.6507], ["Ta", 0.4089, 0.2344, 0.7347], ["O", 0.0494, 0.4713, 0.7579], ["O", 0.1367, 0.9708, 0.5539], ["Ta", 0.9857, 0.4312, 0.8151], ["O", 0.3764, 0.0675, 0.7565], ["Zr", 0.1725, 0.1496, 0.8079], ["O", 0.5697, 0.762, 0.5205], ["Ta", 0.3658, 0.3848, 0.9153], ["O", 0.5224, 0.8985, 0.6528], ["O", 0.2948, 0.9733, 0.8272], ["O", 0.2516, 0.2869, 0.7221], ["Ta", 0.9859, 0.0348, 0.5346], ["O", 0.4495, 0.6236, 0.6782], ["O", 0.5701, 0.045, 0.9053], ["O", 0.5899, 0.0621, 0.5303], ["Ta", 0.0036, 0.9284, 0.7393], ["O", 0.3195, 0.8098, 0.4547], ["O", 0.1044, 0.8601, 0.6993], ["O", 0.0089, 0.1966, 0.532], ["O", 0.1753, 0.0786, 0.977], ["O", 0.6073, 0.7013, 0.864], ["Ta", 0.7957, 0.2858, 0.7102], ["O", 0.1394, 0.1451, 0.4422], ["Ta", 0.2181, 0.7736, 0.7338], ["O", 0.4933, 0.6901, 0.6031], ["Zr", 0.4049, 0.3971, 0.8176], ["Ta", 0.5724, 0.5076, 0.688], ["O", 0.523, 0.9332, 0.4651], ["O", 0.6229, 0.131, 0.9886], ["O", 0.7235, 0.5505, 0.9609], ["Zr", 0.0235, 0.376, 0.5301], ["O", 0.492, 0.1374, 0.6952], ["O", 0.9263, 0.3645, 0.8651], ["Ta", 0.6005, 0.2093, 0.9001], ["O", 0.0618, 0.4341, 0.5878], ["O", 0.5517, 0.885, 0.7456], ["O", 0.1043, 0.5273, 0.8381], ["O", 0.9466, 0.3212, 0.6939], ["Ta", 0.6148, 0.6275, 0.9199], ["O", 0.2054, 0.3952, 0.5199], ["Ta", 0.1894, 0.4515, 0.7313], ["O", 0.3145, 0.4699, 0.7711], ["O", 0.5833, 0.4643, 0.8162], ["O", 0.7865, 0.2139, 0.7604], ["O", 0.0156, 0.2543, 0.9463], ["O", 0.6331, 0.2929, 0.5782], ["O", 0.6662, 0.6643, 0.7029], ["O", 0.7843, 0.9897, 0.9596], ["O", 0.4297, 0.4771, 0.553], ["Ta", 0.0281, 0.6533, 0.8707], ["O", 0.667, 0.5555, 0.56], ["Ta", 0.5084, 0.6263, 0.5528], ["O", 0.0427, 0.2281, 0.6294], ["O", 0.5466, 0.9327, 0.8263], ["Ta", 0.7319, 0.4263, 0.5876], ["O", 0.1364, 0.6305, 0.4447], ["O", 0.8565, 0.8532, 0.747], ["O", 0.5258, 0.2773, 0.7742], ["Ta", 0.6958, 0.7993, 0.7339], ["O", 0.7272, 0.1798, 0.6743], ["O", 0.9908, 0.4485, 0.4753], ["O", 0.0623, 0.2874, 0.8024], ["O", 0.7871, 0.1715, 0.4742], ["O", 0.1284, 0.147, 0.8649], ["O", 0.5132, 0.7006, 0.9598], ["Ta", 0.8756, 0.9053, 0.9179], ["Ta", 0.6119, 0.8902, 0.8805], ["O", 0.6166, 0.0784, 0.6136], ["O", 0.3197, 0.2478, 0.7982], ["Ta", 0.4346, 0.9334, 0.7839], ["Zr", 0.7065, 0.0084, 0.4868], ["O", 0.127, 0.6352, 0.9838], ["O", 0.6268, 0.0999, 0.4302], ["O", 0.6177, 0.6501, 0.4417], ["O", 0.7285, 0.2883, 0.9241], ["O", 0.1807, 0.7443, 0.8728], ["O", 0.4269, 0.2457, 0.533], ["O", 0.1825, 0.0195, 0.6341], ["O", 0.9861, 0.0271, 0.9159], ["O", 0.6934, 0.798, 0.9231], ["O", 0.2545, 0.257, 0.9218], ["O", 0.3046, 0.8236, 0.6107], ["Ta", 0.4221, 0.8249, 0.5007], ["Ta", 0.3652, 0.3822, 0.5088], ["O", 0.9035, 0.6117, 0.8319], ["O", 0.2246, 0.9846, 0.9113], ["O", 0.9486, 0.017, 0.5971], ["O", 0.0679, 0.0517, 0.7705], ["O", 0.677, 0.2098, 0.8492], ["Zr", 0.8553, 0.4201, 0.9153], ["Ta", 0.028, 0.0677, 0.642], ["O", 0.4881, 0.2793, 0.9483], ["O", 0.3852, 0.0949, 0.5944], ["O", 0.3134, 0.4497, 0.8664]]}, "structure_after_r2scan": {"lattice_angstrom": [[11.229, 0.0, 0.0], [0.0, 11.229, 0.0], [0.0, 0.0, 33.039]], "sites_fractional": [["Ge", 0.0419, 0.0294, 0.4279], ["Ge", 0.2424, 0.2448, 0.4182], ["Ge", 0.0316, 0.5182, 0.4288], ["Ge", 0.2326, 0.73, 0.418], ["Ge", 0.5153, 0.9951, 0.4131], ["Ge", 0.7403, 0.2154, 0.424], ["Ge", 0.5259, 0.5249, 0.4293], ["Ge", 0.726, 0.7503, 0.4198], ["Ge", 0.3698, 0.1186, 0.3794], ["Ge", 0.3765, 0.6116, 0.3821], ["Ge", 0.885, 0.1172, 0.3821], ["Ge", 0.8766, 0.6226, 0.3879], ["Si", 0.1268, 0.3828, 0.3807], ["Si", 0.1268, 0.8792, 0.3821], ["Si", 0.6332, 0.3774, 0.3882], ["Si", 0.627, 0.8682, 0.3712], ["Si", 0.2473, 0.9955, 0.3385], ["Si", 0.2503, 0.4973, 0.3387], ["Si", 0.755, 0.0005, 0.3379], ["Si", 0.7525, 0.4987, 0.343], ["Ge", 0.0021, 0.2534, 0.3401], ["Ge", 0.9969, 0.7518, 0.342], ["Ge", 0.5051, 0.2543, 0.3424], ["Ge", 0.4929, 0.7428, 0.3374], ["Ge", 0.1264, 0.1236, 0.2974], ["Ge", 0.3736, 0.3764, 0.2974], ["Ge", 0.1264, 0.6236, 0.2974], ["Ge", 0.3736, 0.8764, 0.2974], ["Ge", 0.6264, 0.1236, 0.2974], ["Ge", 0.8736, 0.3764, 0.2974], ["Ge", 0.6264, 0.6236, 0.2974], ["Ge", 0.8736, 0.8764, 0.2974], ["Ge", 0.0014, 0.9986, 0.254], ["Ge", 0.2486, 0.2514, 0.254], ["Ge", 0.0014, 0.4986, 0.254], ["Ge", 0.2486, 0.7514, 0.254], ["Ge", 0.5014, 0.9986, 0.254], ["Ge", 0.7486, 0.2514, 0.254], ["Ge", 0.5014, 0.4986, 0.254], ["Ge", 0.7486, 0.7514, 0.254], ["Ge", 0.3736, 0.1236, 0.2115], ["Ge", 0.3736, 0.6236, 0.2115], ["Ge", 0.8736, 0.1236, 0.2115], ["Ge", 0.8736, 0.6236, 0.2115], ["Si", 0.1264, 0.3764, 0.2115], ["Si", 0.1264, 0.8764, 0.2115], ["Si", 0.6264, 0.3764, 0.2115], ["Si", 0.6264, 0.8764, 0.2115], ["Si", 0.2486, 0.9986, 0.1699], ["Si", 0.2486, 0.4986, 0.1699], ["Si", 0.7486, 0.9986, 0.1699], ["Si", 0.7486, 0.4986, 0.1699], ["Ge", 0.0014, 0.2514, 0.1699], ["Ge", 0.0014, 0.7514, 0.1699], ["Ge", 0.5014, 0.2514, 0.1699], ["Ge", 0.5014, 0.7514, 0.1699], ["Ge", 0.1264, 0.1236, 0.1275], ["Ge", 0.3736, 0.3764, 0.1275], ["Ge", 0.1264, 0.6236, 0.1275], ["Ge", 0.3736, 0.8764, 0.1275], ["Ge", 0.6264, 0.1236, 0.1275], ["Ge", 0.8736, 0.3764, 0.1275], ["Ge", 0.6264, 0.6236, 0.1275], ["Ge", 0.8736, 0.8764, 0.1275], ["Ge", 0.9987, 0.0013, 0.0832], ["Ge", 0.2465, 0.2544, 0.0829], ["Ge", 0.0001, 0.4993, 0.0848], ["Ge", 0.2466, 0.7509, 0.0857], ["Ge", 0.5, 0.0023, 0.0848], ["Ge", 0.7483, 0.2528, 0.0841], ["Ge", 0.4983, 0.5026, 0.0829], ["Ge", 0.7447, 0.7547, 0.0833], ["Ge", 0.371, 0.1244, 0.0418], ["Ge", 0.3646, 0.626, 0.0414], ["Ge", 0.8693, 0.1252, 0.04], ["Ge", 0.8732, 0.6258, 0.0431], ["Si", 0.1258, 0.3838, 0.0402], ["Si", 0.127, 0.8753, 0.0436], ["Si", 0.6268, 0.3804, 0.0412], ["Si", 0.6213, 0.8824, 0.041], ["Si", 0.2616, 0.9826, 0.0036], ["Si", 0.2229, 0.5276, 0.9986], ["Si", 0.7209, 0.0253, 0.0009], ["Si", 0.7694, 0.4866, 0.003], ["Ge", 0.9809, 0.2746, 0.9999], ["Ge", 0.0175, 0.7343, 0.0022], ["Ge", 0.5169, 0.2359, 0.001], ["Ge", 0.4673, 0.7792, 0.0025], ["O", 0.6969, 0.4175, 0.7135], ["O", 0.3368, 0.3206, 0.452], ["O", 0.4662, 0.2871, 0.8744], ["O", 0.3577, 0.8877, 0.9844], ["O", 0.467, 0.3706, 0.6995], ["O", 0.0106, 0.9821, 0.478], ["Ta", 0.6094, 0.0305, 0.6634], ["O", 0.3702, 0.9296, 0.5351], ["O", 0.9801, 0.5549, 0.9132], ["O", 0.0864, 0.795, 0.7678], ["O", 0.7322, 0.5195, 0.886], ["O", 0.2885, 0.4638, 0.9608], ["O", 0.8477, 0.3854, 0.5477], ["O", 0.3619, 0.6801, 0.5211], ["O", 0.8443, 0.4121, 0.6296], ["O", 0.6872, 0.7022, 0.7811], ["O", 0.3206, 0.8125, 0.6884], ["O", 0.8026, 0.4271, 0.7974], ["O", 0.8244, 0.986, 0.5294], ["Zr", 0.6727, 0.301, 0.7979], ["O", 0.9547, 0.0246, 0.691], ["Ta", 0.0113, 0.3739, 0.6384], ["O", 0.764, 0.9471, 0.8726], ["O", 0.7076, 0.92, 0.6882], ["O", 0.7695, 0.863, 0.4539], ["O", 0.9447, 0.7901, 0.9595], ["O", 0.4987, 0.5001, 0.9166], ["O", 0.4334, 0.8378, 0.8922], ["O", 0.8727, 0.3941, 0.9843], ["O", 0.4803, 0.4918, 0.4797], ["Ta", 0.1209, 0.1247, 0.9229], ["O", 0.1288, 0.437, 0.6724], ["Ta", 0.5267, 0.1456, 0.566], ["O", 0.3348, 0.7959, 0.7697], ["Zr", 0.7093, 0.5826, 0.8255], ["Ta", 0.2809, 0.8681, 0.8758], ["O", 0.9396, 0.7889, 0.8782], ["Ta", 0.2739, 0.9609, 0.5831], ["O", 0.6178, 0.467, 0.6334], ["O", 0.2102, 0.6037, 0.718], ["Ta", 0.4131, 0.7596, 0.6443], ["Ta", 0.4119, 0.2277, 0.7272], ["O", 0.0453, 0.4579, 0.7573], ["O", 0.1381, 0.9666, 0.551], ["Ta", 0.9745, 0.4232, 0.8149], ["O", 0.3828, 0.0679, 0.7577], ["Zr", 0.1521, 0.143, 0.81], ["O", 0.5707, 0.7536, 0.517], ["Ta", 0.3599, 0.3753, 0.9162], ["O", 0.5106, 0.889, 0.6485], ["O", 0.2957, 0.9563, 0.8271], ["O", 0.2499, 0.2711, 0.7219], ["Ta", 0.9833, 0.0287, 0.5328], ["O", 0.4379, 0.6083, 0.6714], ["O", 0.5681, 0.0386, 0.9039], ["O", 0.5876, 0.0532, 0.527], ["Ta", 0.9976, 0.9167, 0.7376], ["O", 0.3155, 0.8137, 0.4535], ["O", 0.1008, 0.8532, 0.6966], ["O", 0.0058, 0.1901, 0.5317], ["O", 0.1772, 0.069, 0.9768], ["O", 0.6029, 0.692, 0.8636], ["Ta", 0.7864, 0.2787, 0.705], ["O", 0.1362, 0.1505, 0.4426], ["Ta", 0.2133, 0.7619, 0.7301], ["O", 0.4937, 0.6828, 0.5972], ["Zr", 0.3903, 0.3849, 0.8188], ["Ta", 0.5678, 0.5041, 0.6831], ["O", 0.5249, 0.9292, 0.4624], ["O", 0.6225, 0.1237, 0.9881], ["O", 0.723, 0.5435, 0.9606], ["Zr", 0.0218, 0.3691, 0.528], ["O", 0.4868, 0.1235, 0.6893], ["O", 0.9224, 0.3587, 0.8657], ["Ta", 0.5965, 0.2035, 0.8994], ["O", 0.0549, 0.4237, 0.5868], ["O", 0.549, 0.8786, 0.7453], ["O", 0.0978, 0.5163, 0.837], ["O", 0.9424, 0.3056, 0.6931], ["Ta", 0.6112, 0.6188, 0.9198], ["O", 0.2039, 0.3809, 0.5197], ["Ta", 0.1833, 0.4379, 0.7301], ["O", 0.3062, 0.454, 0.7703], ["O", 0.5753, 0.4536, 0.8152], ["O", 0.7651, 0.208, 0.7549], ["O", 0.013, 0.2442, 0.9482], ["O", 0.6286, 0.2807, 0.5765], ["O", 0.6531, 0.6577, 0.6998], ["O", 0.7799, 0.9768, 0.9607], ["O", 0.421, 0.469, 0.5531], ["Ta", 0.0245, 0.6449, 0.8697], ["O", 0.6649, 0.5422, 0.5561], ["Ta", 0.5075, 0.615, 0.5471], ["O", 0.0438, 0.2123, 0.6283], ["O", 0.5452, 0.9217, 0.8252], ["Ta", 0.7278, 0.4133, 0.5844], ["O", 0.1337, 0.6322, 0.4443], ["O", 0.8467, 0.8464, 0.7453], ["O", 0.5064, 0.2705, 0.7727], ["Ta", 0.6877, 0.7906, 0.7324], ["O", 0.7197, 0.1691, 0.6697], ["O", 0.9921, 0.4469, 0.4743], ["O", 0.0391, 0.2735, 0.8011], ["O", 0.7883, 0.1711, 0.4728], ["O", 0.1048, 0.1317, 0.8662], ["O", 0.5178, 0.6991, 0.9601], ["Ta", 0.8706, 0.8912, 0.9189], ["Ta", 0.6117, 0.8841, 0.8794], ["O", 0.6154, 0.0605, 0.6084], ["O", 0.2966, 0.2396, 0.8107], ["Ta", 0.4286, 0.9294, 0.7839], ["Zr", 0.7082, 0.0067, 0.4839], ["O", 0.1282, 0.6286, 0.9844], ["O", 0.6247, 0.102, 0.4299], ["O", 0.6142, 0.6531, 0.4405], ["O", 0.7257, 0.281, 0.9231], ["O", 0.1782, 0.7337, 0.8736], ["O", 0.4281, 0.2375, 0.5282], ["O", 0.1847, 0.0069, 0.6325], ["O", 0.9844, 0.011, 0.9206], ["O", 0.6965, 0.7902, 0.9211], ["O", 0.2477, 0.2487, 0.9201], ["O", 0.2954, 0.809, 0.6054], ["Ta", 0.4246, 0.8209, 0.4977], ["Ta", 0.3639, 0.3769, 0.5076], ["O", 0.8968, 0.6009, 0.8309], ["O", 0.2252, 0.9802, 0.9098], ["O", 0.951, 0.0014, 0.5956], ["O", 0.0649, 0.0355, 0.7692], ["O", 0.6686, 0.2058, 0.8474], ["Zr", 0.8501, 0.4147, 0.9157], ["Ta", 0.0288, 0.0511, 0.6407], ["O", 0.4848, 0.2701, 0.9486], ["O", 0.3807, 0.0911, 0.5919], ["O", 0.3103, 0.4488, 0.8686]]}, "definitions": "The barrier for holes is the channel's valence edge less the insulator's, and that for electrons is the insulator's conduction edge less the channel's. By our own rule, the glass's valence edge passes over one filled level for every 20 anions, which in oxides usually puts it 0.2 to 0.7 eV under the highest, and with nitrogen can put it further. Its conduction edge passes over up to as many empty levels that are spread over fewer than ten atoms.", "run_times": ["r²SCAN and HSE06 on the channel's crystal in our DFT code (8 atoms): 227 s on 16 vCPUs (AMD EPYC).", "melt, quench and vibrations of the glass with PET-MAD, 6 runs (102 atoms): 1,715 to 2,335 s each on 4 vCPUs (AMD EPYC).", "r²SCAN relaxation of the glass in our DFT code, 6 runs (102 atoms): 155 to 706 s each on 16 vCPUs (AMD EPYC, Intel Xeon).", "levels of the glass in our DFT code, once with HSE06 and twice with dielectric-dependent PBE0, 6 runs (102 atoms): 249 to 494 s each on 16 vCPUs (AMD EPYC, Intel Xeon).", "melt and quench of the insulator on the channel with PET-MAD, 10 runs (223 atoms): 534 to 1,314 s each on 16 vCPUs (AMD EPYC, Intel Xeon).", "r²SCAN relaxation of the stack in our DFT code, 10 runs (223 atoms): 188 to 430 s each on 16 vCPUs (AMD EPYC, Intel Xeon)."]}